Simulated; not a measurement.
{"formula": "K8As2Se", "space_group": "Immm", "property": "band gap", "method": {"name": "HSE06, without phonons or spin–orbit coupling, but for the values that name the coupling", "program": "dft", "known_error": "In our tests on 150 semiconductors to which it gave 1 to 4 eV, HSE06 missed the measured gap by 0.3 eV on average, and was up to about 1 eV too narrow in ionic ones."}, "notes": ["HSE06's band edges were sought on its k-mesh, at points where the ground state's bands lie at or near their edges, and where its own levels pointed to a narrower gap. So a place that symmetry doesn't fix is usually taken from those bands, and is only rough.", "Coordinates of k are in the reciprocal axes of the conventional cell."], "values": {"band_gap_eV": 1.08, "gap_type": "indirect", "valence_top_at": "near k = (0.33, 0, 1)", "conduction_bottom_at": "Γ", "least_direct_gap_eV": 1.12, "least_direct_gap_at": "Γ", "band_gap_with_spin_orbit_eV": 1.06}, "structure": {"cell": {"a": 5.573, "b": 7.868, "c": 16.837}, "sites": [["K", "4g", 0, 0.2762, 0], ["K", "4i", 0, 0, 0.1856], ["K", "8l", 0, 0.236, 0.3493], ["As", "4j", 0.5, 0, 0.321], ["Se", "2b", 0, 0.5, 0.5]], "relaxed_in": "r²SCAN+rVV10", "starting_structure": "a calculated one from the Alexandria database"}, "ground_state": {"method": "r²SCAN+rVV10", "program": "dft", "energy_above_hull_meV_per_atom": 14, "band_gap_eV": 0.85, "magnetic_order": "none"}, "notes_on_the_results": {"notes": ["The gap with spin–orbit coupling is HSE06's, less the 0.02 eV that the coupling takes from the gap in r²SCAN on this structure."]}, "run_times": {"this_property": ["HSE06 single point with band energies (11 atoms, 48 k-points, bands at 3 k-points): 26 s on 16 vCPUs (AMD EPYC).", "r²SCAN single point, 2 runs (11 atoms): 9 s (24 k-points) and 15 s (120 k-points) on 4 vCPUs (AMD EPYC).", "r²SCAN single point with band energies (11 atoms, 64 k-points, bands at 78 k-points): 12 s on 16 vCPUs (AMD EPYC).", "r²SCAN single point with band energies, 2 runs (11 atoms, 64 k-points): 16 s (bands at 18 k-points) and 17 s (bands at 15 k-points) on 4 vCPUs (AMD EPYC).", "r²SCAN+SOC single point with band energies (11 atoms, 48 k-points, with a search for the band edges over many further k-points): 21 s on 16 vCPUs (AMD EPYC).", "Together these used 20 vCPU-minutes.", "Of these, the runs added for a study of the band edges with spin–orbit coupling (methods run: r²SCAN, r²SCAN+SOC) used 13 vCPU-minutes.", "A calculation may also rest on runs that weren't added for it."]}}